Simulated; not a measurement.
{"formula": "Cr4SnS8", "space_group": "F-43m", "property": "magnetic ground state among collinear orders", "method": {"name": "r²SCAN", "program": "dft", "known_error": "On insulators without a U in our tests, it told rightly whether a magnet has a net moment or is an antiferromagnet in 124 of 135, missed measured ordered moments by 0.4 μB on average, and gave an order to 9 of 22 that really have none. Its competing phases and elements may have used any of our builds. Put on one zero, their energies agreed within 0.13 meV per atom in nine of ten, but about one magnetic run in fifty ended in another state."}, "notes": ["The moments are spins alone, and a site's is that within a sphere whose radius is about 0.4 of its atom's shortest bond.", "A label such as S1 counts that element's sites, in the structure's order.", "The values with spin–orbit coupling rest on a further run, with no atom moved and the spins started along c. All the others leave it out."], "caution": "Some of these results are doubtful; see the notes after them.", "values": {"magnetic_order": "antiferromagnetic", "kind_of_order_is_decided_in_this_method": true, "net_moment_μB_per_formula_unit": 0.0, "site_moments_μB": {"Cr": [2.67, -2.67, 2.54, -2.54], "S1": [0.05, -0.05], "S2": [0.09, -0.09, 0.04, -0.04]}, "with_spin_orbit": {"sizes_of_spin_moments_μB": {"Cr": {"from": 2.54, "to": 2.67}}}, "without_it_on_the_same_k_points": {"sizes_of_spin_moments_μB": {"Cr": {"from": 2.54, "to": 2.67}}}, "list_of_orders": [{"order": "spins opposed in none of the Cr–Cr pairs at 3.35 Å and 2/3 at 3.82 Å", "energy_meV_per_magnetic_atom": -0.1}, {"order": "parallel spins", "energy_meV_per_magnetic_atom": 0}, {"order": "the ground state's order (spins opposed in half of the Cr–Cr pairs at 3.35 Å and none at 3.82 Å)", "energy_meV_per_magnetic_atom": 11.3}, {"order": "spins opposed in 2/3 of the Cr–Cr pairs at 3.35 Å and none at 3.82 Å", "energy_meV_per_magnetic_atom": 14.4}]}, "structure": {"cell": {"a": 10.074}, "sites": [["Cr", "16e", 0.3849, 0.3849, 0.3849], ["Sn", "4a", 0, 0, 0], ["S", "16e", 0.1388, 0.1388, 0.1388], ["S", "16e", 0.6169, 0.6169, 0.6169]], "relaxed_in": "r²SCAN", "starting_structure": "a calculated one from the Alexandria database"}, "ground_state": {"method": "r²SCAN", "program": "dft", "energy_above_hull_meV_per_atom": 16}, "notes_on_the_results": {"notes": ["By their coarse meshes of k-points, the list's energies can be several meV off.", "Spins are opposed in half of the Cr–Cr pairs at 3.28 Å and in none at 3.84 Å. The spins form (111) layers 2.7 to 3.1 Å apart, two up and two down.", "This is the lowest state found from eight collinear starts. The list's distances and energies, per Cr, are from rougher runs with fewer k-points, on the structure relaxed from parallel spins. With the two compared states relaxed and with the full k-points, this state lies 5.2 meV per Cr below parallel spins. The order that is lowest in the list ends 4.8 meV per Cr above this one. The list leaves out further states, from +25 up. In the list, the state at 0 is a metal.", "In its magnetic order, a distortion strains the crystal by up to 0.7% and shifts atoms by up to 0.06 Å, which is averaged out in the structure that is given. Before that averaging, 3/4 of Cr has 6 S (3 at 2.34, 1 at 2.49 and 2 at 2.50 Å) and 1/4 has 6 S (3 at 2.33 and 3 at 2.52 Å).", "Without a U, the gap in r²SCAN of a compound with moments on an open d shell can be several times too narrow."]}}